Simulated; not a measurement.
{"film": "amorphous SiOₓ with x = 1.75", "guest": "Mn", "charge": "0", "method": "Plane-wave PAW DFT in our DFT code, at Γ, in fixed periodic cells with one added atom of the guest. Many starts were proposed by a learned potential, and r²SCAN found every structure here, with a cutoff of 330 eV, coarse grids and a held total spin. Energies are single points at those structures, with a free spin and the program's search for lower electronic states, in r²SCAN, r²SCAN+rVV10 and PBEsol at 570 eV, and in HSE06 and DD-PBE0 at 510 eV. (The cutoffs are smooth, and the program's warnings quote their upper ends, 10% higher.) Another method may prefer another site, spin or path than r²SCAN's. DD-PBE0 is PBE0 with 1/ε∞ of exact exchange, here 0.43. A full shell with a wide gap was tested for a magnetic state only in r²SCAN. There is no spin–orbit coupling, and no thermal or zero-point term. A cell's highest filled and lowest empty Kohn–Sham levels are given where they lie at the guest, shifted for its images, which can put them outside the gap.", "cells": "The film is modelled by 5 periodic cells, with no surface, which were chosen from 12 for a low energy and a wide gap. Each was built from chosen groups, with no dangling bond, by Wooten, Winer and Weaire's bond switching on our own rough springs, at a chosen 2.2 g/cm³, so its chemistry is assumed, and a deposited film has more defects. The learned potential PET-MAD-S 1.6 then relaxed each, with or without a brief anneal, and kept whichever of 30 or more local disturbances lowered it, and r²SCAN+rVV10 relaxed it to zero stress. This record uses 2 of them.", "check_against_measurements": "This film and charge haven't been checked. In the method's main check, which it missed, singly charged ions' barriers in SiO₂ and As₂Se₃ were about a quarter too low. Six looser comparisons were from 56% too low to 31% too high, and four disputed or doubtful measurements were missed by factors of 2 to 9.", "known_errors": "Cells' barriers scatter by a median 21% of their mean. A missed chain leaves a barrier too high, and a missed site too low. Searched twice as hard from another seed, 11 barriers under 2.8 eV moved by a mean of 7% (37% at worst). Higher ones are usually too high: 11 moved by a mean of 12% (39% at worst), mostly downwards. The RPA, at r²SCAN's structures, differed from 113 full shells' barriers by a mean of 4%, and VASP's r²SCAN from 14 barriers by 1%. In cells four times as large, 9 barriers at charge +1 moved by a mean of 1.4%, and 3 other saddles weren't found again. Real films have rarer and deeper traps, and other defects, than a few small cells do.", "film_alone": {"atoms_in_a_cell": {"Si": 40, "O": 70}, "density_g_per_cm3": 2.28, "r²SCAN_permittivity_at_Γ_as_a_median_of_three_cells": {"static": 4.16, "optical": 2.35}, "gap_at_Γ_eV": {"r²SCAN": 4.88, "r²SCAN+rVV10": 4.83, "PBEsol": 4.38, "HSE06": 5.78, "DD-PBE0": 8.06}}, "definitions": "A cell's barrier is the highest top on the lowest chain of hops found that takes the guest from its lowest site to a site at least 10 Å away, and counts from the lowest site. The search, in r²SCAN, pulled the guest from the low sites in many directions, ran elastic bands between some of them, converged the saddles that mattered, and relaxed to both sides of each. The other methods were run only at the first site and r²SCAN's one or two highest tops, so they can miss their own highest. It's that atom's own barrier, with no field and no other defect. The charge is the whole cell's, and the barrier has no correction for its images. The film's strain energy is that of its atoms as they stand, with the guest taken away, over the untouched film. Its lasting change compares the last site with the first, each emptied and relaxed. Two of the film's atoms count as bonded up to 0.33 Å over their covalent radii's sum, unless both are Si, Ge, B or P and they share two or more N, O or C neighbours. A bond is listed as broken or made only if their distance also changes by over 0.5 Å, and a metal's contacts with metals, Si or Ge aren't listed.", "this_charge's_mean_energy_over_the_stablest_at_mid-gap_eV": {"r²SCAN": 0.0, "HSE06": 0.0}, "mean_barrier_eV": {"r²SCAN": 1.65, "r²SCAN+rVV10": 1.63, "PBEsol": 1.53, "HSE06": 1.66, "DD-PBE0": 1.77}, "methods_spread_percent_of_r²SCAN's": 15, "methods_agree_on_the_cells'_order": false, "rates": {"about": "log₁₀ of the rate a second of such a move, from each method's mean barrier, with an assumed prefactor of 10¹³ a second, no field, and the film and the charge unchanged. An error of 0.2 eV is 1.5 powers of ten at 400 °C.", "100 °C": {"r²SCAN": -9.3, "r²SCAN+rVV10": -9.0, "PBEsol": -7.7, "HSE06": -9.4, "DD-PBE0": -10.9, "r²SCAN's_slowest_and_fastest_cells": [-9.7, -8.8]}, "400 °C": {"r²SCAN": 0.6, "r²SCAN+rVV10": 0.8, "PBEsol": 1.5, "HSE06": 0.6, "DD-PBE0": -0.3, "r²SCAN's_slowest_and_fastest_cells": [0.4, 0.9]}}, "by_cell": {"cell 1": {"search": "210 pulls and 21 bands met 68 sites and 7 converged saddles, in 5,823 force calls, of which the last 3,798 gained little or nothing.", "barrier_eV": {"r²SCAN": 1.68, "r²SCAN+rVV10": 1.67, "PBEsol": 1.49, "HSE06": 1.71, "DD-PBE0": 1.85}, "r²SCAN": {"lowest_site": {"film's_bonds_changed": {"broken": {"Si–O": 1}}, "neighbours_Å": "O 1.91, O 2.16, O 2.30, Si 2.40, O 2.57", "cell's_moment_μB": 5.0, "guest's_Hirshfeld_moment_μB": 4.54, "highest_filled_level": {"over_the_film's_valence_edge_eV": 1.62, "share_on_the_guest": 0.47}, "lowest_empty_level": {"over_the_film's_valence_edge_eV": 4.0, "share_on_the_guest": 0.62}, "film's_strain_energy_eV": 6.01, "atoms_within_3.6_Å_of_the_guest_xyz": "O -0.45 0.50 1.78; O -1.42 1.50 -0.64; O -1.52 -1.72 -0.18; Si 2.09 -1.11 0.41; O 0.89 2.41 0.02; Si -0.56 2.89 -0.51; O 1.77 -2.01 1.75; Si -3.01 1.05 -0.42; Si -3.00 -1.14 0.29; Si -0.73 -3.22 -0.23; Si -0.41 0.29 3.35; O 3.37 -0.17 0.78; O 2.62 -2.23 -0.68"}, "highest_top": {"distance_from_the_lowest_site_Å": 8.4, "film's_bonds_changed_since_then": {"made": {"Si–O": 1}}, "neighbours_Å": "O 2.37, O 2.46, O 2.58, Si 2.69", "cell's_moment_μB": 5.0, "guest's_Hirshfeld_moment_μB": 4.74, "highest_filled_level": {"over_the_film's_valence_edge_eV": 3.1, "share_on_the_guest": 0.41}, "film's_strain_energy_eV": 1.33, "atoms_within_3.6_Å_of_the_guest_xyz": "O 0.05 2.31 -0.55; O 0.28 -0.60 -2.37; O 0.25 0.15 2.56; Si -2.41 0.73 0.92; O 1.10 -2.44 -0.75; Si -1.26 -0.57 2.47; O -2.45 1.31 -0.72; O -1.00 -2.06 1.85; Si -1.39 2.29 -1.41; Si 1.44 -1.74 -2.16; O -0.92 1.72 -2.86; O -2.20 2.24 1.58; Si -0.36 0.38 -3.55"}, "hops": [{"top_eV": 1.48, "neighbours_at_the_top_Å": "O 2.19, O 2.19, O 2.56", "next_site_eV": 1.07, "neighbours_there_Å": "O 2.24, O 2.27", "guest_moves_Å": 1.9, "film's_largest_move_Å": 1.2}, {"top_eV": 1.41, "neighbours_at_the_top_Å": "O 2.32", "next_site_eV": 1.17, "neighbours_there_Å": "O 2.16, O 2.45", "guest_moves_Å": 5.8, "film's_largest_move_Å": 0.3, "lesser_sites_passed": 2}, {"top_eV": 1.68, "neighbours_at_the_top_Å": "O 2.37, O 2.46, O 2.58, Si 2.69", "next_site_eV": 0.81, "neighbours_there_Å": "O 2.38, Si 2.74", "guest_moves_Å": 3.8, "film's_largest_move_Å": 0.2}], "film's_bonds_changed_at_the_end": {"made": {"Si–O": 1}}, "lasting_change_in_the_film_eV": 0.0}}, "cell 2": {"search": "202 pulls and 14 bands met 74 sites and 14 converged saddles, in 6,682 force calls, of which the last 3,992 gained little or nothing.", "barrier_eV": {"r²SCAN": 1.62, "r²SCAN+rVV10": 1.58, "PBEsol": 1.57, "HSE06": 1.62, "DD-PBE0": 1.68}, "r²SCAN": {"lowest_site": {"film's_bonds_changed": {"broken": {"Si–O": 1}}, "neighbours_Å": "O 1.91, O 2.36, Si 2.50", "cell's_moment_μB": 5.0, "guest's_Hirshfeld_moment_μB": 4.68, "highest_filled_level": {"over_the_film's_valence_edge_eV": 1.35, "share_on_the_guest": 0.43}, "lowest_empty_level": {"over_the_film's_valence_edge_eV": 3.84, "share_on_the_guest": 0.84}, "film's_strain_energy_eV": 5.75, "atoms_within_3.6_Å_of_the_guest_xyz": "O 0.32 1.79 -0.58; O 0.66 -1.76 -1.43; Si 0.56 0.40 2.40; Si -0.69 2.97 -0.19; O -2.03 2.29 0.47; O 0.93 0.21 -2.96; O 2.22 0.48 2.25; O 2.39 -1.88 1.24; O -0.66 -3.26 0.13; Si 1.61 -1.21 -2.67; Si 0.49 -3.34 -0.98; Si 3.20 -0.48 1.42; O 0.22 -0.79 3.48; O 3.58 0.18 -0.02"}, "highest_top": {"distance_from_the_lowest_site_Å": 9.5, "film's_bonds_changed_since_then": {"made": {"Si–O": 1}}, "neighbours_Å": "O 2.42, O 2.63", "cell's_moment_μB": 5.0, "guest's_Hirshfeld_moment_μB": 4.77, "highest_filled_level": {"over_the_film's_valence_edge_eV": 3.78, "share_on_the_guest": 0.67}, "film's_strain_energy_eV": 0.1, "atoms_within_3.6_Å_of_the_guest_xyz": "O -2.30 0.74 0.13; O 2.16 -0.30 1.46; O 0.07 0.79 -2.56; O 0.18 -1.43 2.74; O -1.33 2.71 -1.24; Si -3.14 -0.42 0.92; O -2.34 -0.74 2.28; Si -2.36 2.40 0.01; Si 0.13 -0.67 -3.29; Si 1.76 -1.47 2.50; O 3.00 -1.40 -0.75; Si 3.40 -0.41 0.43; O 1.39 -1.55 -2.82; O -1.29 -1.37 -2.97; Si -0.52 2.32 -2.59"}, "hops": [{"top_eV": 1.17, "neighbours_at_the_top_Å": "O 2.32, Si 2.48, O 2.54, O 2.59", "next_site_eV": 0.35, "neighbours_there_Å": "O 1.91, O 2.19, Si 2.41, O 2.44", "guest_moves_Å": 1.7, "film's_largest_move_Å": 1.1}, {"top_eV": 1.41, "neighbours_at_the_top_Å": "O 2.44, O 2.49", "next_site_eV": 0.58, "neighbours_there_Å": "O 2.17", "guest_moves_Å": 3.1, "film's_largest_move_Å": 1.1, "lesser_sites_passed": 1}, {"top_eV": 1.51, "neighbours_at_the_top_Å": "O 2.21, O 2.33", "next_site_eV": 0.8, "neighbours_there_Å": "none (the nearest is O at 3.83)", "guest_moves_Å": 5.7, "film's_largest_move_Å": 0.2, "lesser_sites_passed": 1}, {"top_eV": 1.62, "top_is": "a site with next to no barrier beside it", "neighbours_at_the_top_Å": "O 2.42, O 2.63", "next_site_eV": 1.2, "neighbours_there_Å": "O 2.44", "guest_moves_Å": 7.9, "film's_largest_move_Å": 0.1, "lesser_sites_passed": 3}], "film's_bonds_changed_at_the_end": {"made": {"Si–O": 1}}, "lasting_change_in_the_film_eV": 0.0}}}, "run_times": ["further relaxations at one charge, in r²SCAN at the searches' cutoff, in our DFT code, 2 runs (111 atoms): 137 to 149 s each on one H100.", "a stretch of the search for hops, in r²SCAN at the searches' cutoff, in our DFT code, 2 runs (111 atoms): 1,307 to 1,469 s each on one H100.", "bands that could complete a lower chain, in r²SCAN at the searches' cutoff, in our DFT code, 2 runs (111 atoms): 64 to 171 s each on one H100.", "single points in r²SCAN, with the search for lower states, in our DFT code, 5 runs (110 to 111 atoms): 207 to 639 s each on 8 vCPUs (AMD EPYC 9755).", "single points in r²SCAN, then r²SCAN+rVV10, then PBEsol, with the search for lower states, in our DFT code, 6 runs (111 atoms): 210 to 393 s each on 8 vCPUs (AMD EPYC 9755).", "single points in HSE06, then DD-PBE0, with the search for lower states, in our DFT code, 6 runs (111 atoms): 29 to 52 s each on one H100.", "relaxations of the film with the guest taken out, in r²SCAN at the searches' cutoff, in our DFT code, 2 runs (110 atoms): 153 to 183 s each on 4 vCPUs (AMD EPYC 9755)."]}